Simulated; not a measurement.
{"formula": "Zr4InGeC2", "space_group": "P-6m2", "property": "optical response and colour of a metal", "method": {"name": "r²SCAN", "program": "dft", "known_error": "In our tests on 21 metals, its reflectance near 633 nm missed the measured one by 4 percentage points in the median, but by 19 to 28 in copper, TiN and AuAl₂, and in an earlier test by 38 in VN."}, "notes": ["The spectrum is that of independent particles, without local fields or spin–orbit coupling. The free electrons' damping isn't calculated, but taken as 0.1 eV. The transitions between bands are smeared by 0.1 eV, and their lifetimes, which would smooth peaks and dips, are left out.", "A reflectance is a flat surface's at normal incidence, and the colour is that of its mirror reflection in daylight. They and ε are means over polarisations. The film is free-standing and has that mean ε, and the sunlight is AM1.5G. The sphere is far smaller than the wavelength, and a value for a range is a mean over photon energy.", "The lowest plasmon is taken as the first energy at which ε₁ rises through zero with an ε₂ under 2, or under 5 if that zero is sharp. The strongest peak of energy loss can lie far higher. Over 8 eV ε₁ often grazes zero, so the plasmon can be many eV wide, and another zero could have counted. Its energy hasn't been tested against measurement."], "structure": {"cell": {"a": 3.355, "c": 14.354}, "sites": [["Zr", "2g", 0, 0, 0.3494], ["Zr", "2h", "1/3", "2/3", 0.175], ["In", "1a", 0, 0, 0], ["Ge", "1d", "1/3", "2/3", 0.5], ["C", "2i", "2/3", "1/3", 0.2611]], "relaxed_in": "r²SCAN", "starting_structure": "a calculated one from the Open Quantum Materials Database"}, "values": {"unscreened_plasma_energy_of_free_electrons_eV": 3.84, "least_unscreened_plasma_energy_over_polarisations_eV": 2.66, "polarisation_of_plasmon_and_onset": "across c", "lowest_plasmon_eV": 16.46, "interband_onset_eV": null, "reflectance_percent": {"450 nm": 44, "550 nm": 50, "633 nm": 52, "650 nm": 52}, "permittivity_at_633_nm": {"ε1": 2.2, "ε2": 18}, "interband_ε2": {"0.5 eV": 28, "0.75 eV": 27, "1 eV": 35, "1.25 eV": 27, "1.5 eV": 22, "2 eV": 18, "3 eV": 12, "5 eV": 9.9}, "colour_CIELAB": {"L*": 76, "a*": -1, "b*": 5, "C*": 5}, "sunlight_absorbed_by_an_opaque_piece_percent": 47, "daylight_through_a_10_nm_film_percent": 27, "width_of_hyperbolic_range_eV": 0.0, "absorption_of_a_small_sphere_in_water_um2_per_um3": {"400 to 700 nm": 16, "700 to 1350 nm": 5.3}, "mean_interband_ε2_from_800_to_2500_nm": 28}, "ground_state": {"method": "r²SCAN", "program": "dft", "energy_above_hull_meV_per_atom": 42, "magnetic_order": "none"}, "notes_on_the_results": {"notes": ["The free electrons' plasma energy is 3.84 eV (4.3 across c and 2.7 along c). The plasmon is given for light polarised across c, where the crystal conducts best. That polarisation's ε₁ first rises through zero at 0.77 eV, but with an ε₂ of 30 that is too damped to count as a plasmon. The lowest zero that is sharp, or has little loss, is the plasmon at 16.46 eV.", "Up to 8 eV, the mean ε₂ of the transitions between bands has a local peak of 35 at 1.0 eV. For light polarised across c, the ε₂ of the transitions between bands is already over 1 at 0.3 eV, the lowest energy that is looked at, so no onset is given. A clear window, in which it stays under 1 just above the plasmon, is looked for only where the plasmon lies under 5 eV.", "At 633 nm, by axis, ε is −2.4 + 18i across c and 11 + 18i along c. Depending on the polarisation, it reflects 55% across c and 47% along c, a contrast of 8 points.", "The absorption of a small sphere of it in water has no strong, clear peak between 0.5 and 5 eV, but rises to 49 μm² per μm³ by 5 eV. The sphere's plasmon needs ε₁ near −3.5 and a small ε₂.", "From 1.12 eV to 2.69 eV, ε₁ is negative for one polarisation and positive for another, and that is the widest of several such stretches. But to count as hyperbolic it has to be larger in size than ε₂ in both, and no such range is 0.05 eV wide. Within that stretch it comes nearest at 1.76 eV, where ε is −4.5 + 22i across c and 11 + 14i along c."]}, "run_times": {"this_property": ["r²SCAN single point with independent-particle optics (8 atoms, 507 k-points, 105 bands, k·p interpolation between the k-points): 59 s on 4 vCPUs (AMD EPYC)."]}}